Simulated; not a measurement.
{"formula": "Ac3US7", "space_group": "Cmcm", "property": "relaxed structure and formation energy", "method": {"name": "r²SCAN+rVV10", "program": "dft", "known_error": "On compounds of Pa to Cm in our tests, with or without rVV10, it missed over 50 measured formation enthalpies by 0.07 to 0.08 eV per atom and 147 volumes by 2.2% on average."}, "notes": ["A learned potential took the relaxation's first steps, and DFT finished it. No distortion of lower symmetry was looked for, except any that an order of spins or orbitals brings, so the crystal may be unstable against one.", "The values with spin–orbit coupling rest on a further run, with no atom moved and the spins started along c. All the others leave it out. With Pa to Cm we haven't tested the coupling's effect on the formation energy against measurement, and it can differ much between functionals and between programs.", "The hull is built from a list of measured and predicted phases of these elements, in the same method. Most of those were relaxed by a learned potential and then loosely by DFT, which in a few left the potential's cell as it was.", "In our tests the cohesive energies of Th to Cm missed by up to 1 eV per atom.", "A label such as Ac1 counts that element's sites, in the structure's order.", "The formation energy is relative to fcc Ac, α-U and orthorhombic S₈.", "Our list of phases has no other structure of this formula, so none was compared.", "A partly filled 5f shell has several states in r²SCAN, and a calculation can end in one that is up to 0.1 eV per atom above the lowest, with another gap and another ranking of the magnetic orders.", "The moments on uranium are the spins alone, without the orbital moment, which opposes the spin and is usually as large or larger. The real moments on uranium, and their order, may be quite different, or they may vanish.", "Actinium and uranium have no stable isotopes, so this crystal is radioactive.", "Its gap is called direct or indirect in the zone of the magnetic cell, which is twice as large as the crystal's primitive cell and folds its bands. r²SCAN puts the filled 5f levels of uranium too high and the empty ones too low, so the real gap may be much wider than r²SCAN's.", "With spin–orbit coupling a gap in r²SCAN+rVV10 is usually too narrow, so it needn't be nearer the real one than the gap without.", "r²SCAN+rVV10 can choose the wrong magnetic order, or give one to a crystal that really has none."], "caution": "Some of these results are doubtful; see the notes after them.", "structure": {"cell": {"a": 9.484, "b": 13.65, "c": 9.821}, "sites": [["Ac", "4a", 0, 0, 0], ["Ac", "8g", 0.2293, 0.2726, 0.25], ["U", "4b", 0, 0.5, 0], ["S", "4c", 0, 0.1327, 0.25], ["S", "4c", 0, 0.4304, 0.25], ["S", "4c", 0, 0.8723, 0.25], ["S", "16h", 0.2049, 0.3755, 0.5287]], "relaxed_in": "r²SCAN+rVV10", "before_relaxation": {"source": "a calculated one from the Alexandria database", "space_group": "Cmcm", "cell": {"a": 9.523, "b": 13.705, "c": 9.85}, "sites": [["Ac", "4a", 0, 0, 0], ["Ac", "8g", 0.2291, 0.2728, 0.25], ["U", "4b", 0, 0.5, 0], ["S", "4c", 0, 0.1327, 0.25], ["S", "4c", 0, 0.4297, 0.25], ["S", "4c", 0, 0.8723, 0.25], ["S", "16h", 0.2051, 0.3757, 0.528]]}}, "values": {"formation_energy_eV_per_atom": -2.24, "energy_above_hull_meV_per_atom": 70, "cohesive_energy_eV_per_atom": 5.79, "band_gap_eV": 1.31, "gap_is_direct": true, "least_direct_gap_eV": 1.31, "density_g_per_cm3": 5.97, "volume_Å3_per_atom": 28.89, "magnetic_order": "antiferromagnetic", "kind_of_order_is_decided_in_this_method": true, "net_moment_μB_per_formula_unit": 0.0, "formation_energy_with_spin_orbit_eV_per_atom": -2.244, "band_gap_with_spin_orbit_eV": 1.03, "dimensions_of_bonding": 3, "is_polar": false, "nearest_neighbours_Å": {"U–S": 2.6, "Ac–S": 2.89}, "neighbours": {"Ac1": "8 S (2 at 3.01, 2 at 3.05 and 4 at 3.29 Å) [AcS₈ cube]", "Ac2": "7 S at 2.89 to 3.09 Å", "U": "6 S (4 at 2.60 and 2 at 2.63 Å) [US₆ octahedron, angles 82 to 98°]", "S1 and S3": "4 Ac at 2.89 to 3.05 Å", "S2": "2 U at 2.63 Å (138° apart) and 2 Ac at 3.06 Å", "S4": "1 U at 2.60 Å and 3 Ac (1 at 3.03, 1 at 3.09 and 1 at 3.29 Å)"}, "lowest_mixture_of_other_formulas": [{"formula": "Ac2US5", "space_group": "Pnma", "share_of_atoms": 0.727, "formation_energy_eV_per_atom": -2.349, "structure_is_by_analogy": true}, {"formula": "AcS2", "space_group": "Pnma", "share_of_atoms": 0.273, "formation_energy_eV_per_atom": -2.207, "structure_is_by_analogy": true}], "energy_above_that_mixture_meV_per_atom": 70}, "notes_on_the_results": {"notes": ["Through its 8 S, Ac1 shares edges with 10 Ac and 2 U. Through its 7 S, Ac2 shares edges with 7 Ac and 2 U, and corners with 1 Ac and 2 U. Through its 6 S, U shares edges with 6 Ac, and corners with 4 Ac and 2 U (U–S–U 138°).", "Its band edges weren't searched for again with spin–orbit coupling, so its gap with that may be too wide."]}, "run_times": {"relaxation_and_ground_state": ["The learned potential PET-OMat, first guess at the structure, which DFT may not use (22 atoms): 7 s on 4 vCPUs (AMD EPYC).", "r²SCAN+rVV10 single point, 5 runs (22 atoms, 16 k-points): from 36 s (light settings) to 2.2 min (spin-polarised) on 4 vCPUs (Intel Xeon), summing to 7.9 min.", "r²SCAN+rVV10 single point, 12 runs (spin-polarised): from 33 s (22 atoms, 16 k-points, light settings) to 4.2 min (44 atoms, 36 k-points) on 16 vCPUs (Intel Xeon), summing to 18 min.", "r²SCAN+rVV10 relaxation (22 atoms, 16 k-points, spin-polarised, 6 steps): 3.1 min on 16 vCPUs (Intel Xeon).", "r²SCAN+rVV10 single point with band energies, 3 runs (44 atoms, spin-polarised): from 2.3 min (8 k-points, bands at 10 k-points) to 9.9 min (36 k-points, bands at 52 k-points) on 16 vCPUs (Intel Xeon), summing to 17 min.", "r²SCAN+rVV10+SOC single point with band energies (44 atoms, 8 k-points, bands at 10 k-points): 40 min on 16 vCPUs (AMD EPYC).", "Together these used 21 vCPU-hours."]}}